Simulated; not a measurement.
{"formula": "LiNbO2", "space_group": "R3m", "property": "Seebeck coefficient against doping and temperature", "of": {"carriers": "electrons"}, "method": {"name": "Boltzmann equation at a constant relaxation time, on HSE06's bands with spin–orbit coupling, as our own script fitted them to its levels and r²SCAN's", "program": "The DFT code and BoltzTraP2 26.3.1", "known_error": "In our only tests with gaps over 1 eV in r²SCAN, on three oxides and TiCoSb, whose gaps reach 2.2 eV, it fell short of all 14 measured coefficients, typically by a third."}, "notes": ["BoltzTraP2 interpolated the bands from 306 k-points that symmetry leaves distinct, and misses further points near the edges by about 1 meV.", "Each mass is that of one parabolic band with as many electrons and the same conductivity or Seebeck coefficient.", "The values without an axis are for grains of all orientations side by side.", "While one sign of carrier conducts, the coefficient depends on how the relaxation time changes with energy, and not on its length. The second set of values has scattering in proportion to the density of states, which in doped crystals missed measurements by more, nearly always falling short, and sometimes had the wrong sign.", "Doping only moves the Fermi level in the static crystal's bands, which is crude at 10²¹ per cm³. Phonon drag and polarons are left out, and whether the crystal can be so doped or so heated isn't calculated.", "The remaining notes are on the crystal's structure and ground state.", "The gap in r²SCAN is typically 20 to 30% too narrow, by our tests."], "caution": "Some of these results are doubtful; see the notes after them.", "values": {"net_doping_per_cm3": [1e+18, 1e+19, 1e+20, 1e+21], "seebeck_coefficient_microvolt_per_K": {"300 K": [-728, -531, -335, -154], "600 K": [-814, -616, -418, -224], "900 K": [-859, -661, -463, -266]}, "seebeck_coefficient_with_scattering_by_density_of_states_microvolt_per_K": {"300 K": [-649, -452, -266, -134], "600 K": [-776, -578, -382, -199], "900 K": [-831, -633, -436, -243]}, "seebeck_coefficient_by_axis_microvolt_per_K": {"a": {"300 K": [-723, -525, -330, -151], "600 K": [-813, -615, -417, -224], "900 K": [-861, -663, -465, -269]}, "c": {"300 K": [-767, -569, -371, -172], "600 K": [-821, -622, -424, -223], "900 K": [-849, -650, -452, -252]}}, "conductivity_over_relaxation_time_1e18_per_ohm_m_s": {"300 K": [0.01, 0.1, 0.99, 9.5], "600 K": [0.0099, 0.099, 0.99, 10], "900 K": [0.01, 0.1, 1.0, 10]}, "conductivity_over_relaxation_time_by_axis_1e18_per_ohm_m_s": {"a": {"300 K": [0.013, 0.13, 1.3, 12], "600 K": [0.013, 0.13, 1.3, 13], "900 K": [0.013, 0.13, 1.3, 13]}, "c": {"300 K": [0.004, 0.04, 0.41, 4.6], "600 K": [0.0047, 0.047, 0.48, 4.9], "900 K": [0.0049, 0.049, 0.49, 4.9]}}, "fermi_level_above_the_conduction_band_bottom_eV": {"300 K": [-0.15, -0.09, -0.02, 0.05], "600 K": [-0.35, -0.23, -0.11, 0.02], "900 K": [-0.58, -0.4, -0.22, -0.02]}, "conductivity_mass_in_electron_masses": {"300 K": [2.8, 2.8, 2.9, 3.0], "600 K": [2.8, 2.8, 2.8, 2.8], "900 K": [2.7, 2.7, 2.7, 2.7]}, "seebeck_mass_in_electron_masses": {"300 K": [6.2, 6.2, 6.3, 6.3], "600 K": [6.0, 6.0, 6.0, 5.9], "900 K": [5.6, 5.7, 5.7, 5.6]}, "highest_power_factor_over_relaxation_time_1e10_W_per_m_K2_s": {"300 K": 22, "600 K": 50, "900 K": 74}, "doping_at_that_power_factor_per_cm3": {"300 K": 1e+21, "600 K": 1e+21, "900 K": 1e+21}, "seebeck_coefficient_at_that_power_factor_microvolt_per_K": {"300 K": -154, "600 K": -224, "900 K": -266}, "gap_of_these_bands_eV": 2.39}, "structure": {"cell": {"a": 2.896, "c": 15.904}, "sites": [["Li", "3a", 0, 0, 0], ["Nb", "3a", 0, 0, 0.1717], ["O", "3a", 0, 0, 0.4216], ["O", "3a", 0, 0, 0.5889]], "relaxed_in": "r²SCAN", "starting_structure": "a calculated one from the Alexandria database"}, "ground_state": {"method": "r²SCAN", "program": "dft", "energy_above_hull_meV_per_atom": 26, "magnetic_order": "none"}, "notes_on_the_results": {"notes": ["The bands are r²SCAN's, corrected by a fit to HSE06's own levels at 76 k-points. Near the edges the fit misses a point that is left out of it by about 1 meV, on average.", "The bands have a gap of 2.39 eV, against a gap of 1.82 eV in r²SCAN with spin–orbit coupling.", "Within 0.3 eV of their bottom, the conduction bands have minima at the zone-boundary point k = (0, 0, 1.5) (one valley), at a point near k = (0.08, 0.08, 0) (6 valleys, in one spin–orbit branch, 0.03 eV higher) and at the zone-boundary point k = (0, 0, 1.5) (one valley, 0.13 eV higher). Here k is in the reciprocal axes of the conventional cell. Valleys with a barrier of under 15 meV between them count as one. Where the coupling parts the spins, a valley that is named for a point may lie beside it.", "The highest power factor is sought among the dopings of 10¹⁷ to 10²¹ per cm³ that give the coefficient the carriers' own sign, and leave the Fermi level within 0.5 eV of the gap. At 300, 600 and 900 K it is still rising at one of those limits.", "The remaining notes are on the crystal's structure and ground state.", "The crystal lies 26 meV per atom above another structure of this formula, a measured one (COD 1008671) in space group P6_3/mmc."]}, "run_times": {"this_property": ["r²SCAN+SOC single point with band energies, 5 runs (4 atoms, 256 k-points): from 7 s (bands at 3 k-points) to 18 s (bands at 194 k-points) on 4 vCPUs (AMD EPYC), summing to 53 s.", "Gaussian-process model of a hybrid's correction to the bands, 3 runs: 1 to 2 s each on 4 vCPUs (AMD EPYC), summing to 5 s.", "HSE06+SOC single point with band energies, 2 runs (4 atoms, 196 k-points, light settings): 29 s (bands at 20 k-points) and 33 s (bands at 28 k-points) on 16 vCPUs (AMD EPYC).", "BoltzTraP2, band interpolation and Boltzmann transport (4 atoms, 6 bands, 306 irreducible k-points): 19 s on 4 vCPUs (AMD EPYC).", "BoltzTraP2, band interpolation and search for valleys (4 atoms, 6 bands, 306 irreducible k-points): 9 s on 4 vCPUs (AMD EPYC).", "Together these used 22 vCPU-minutes."]}}